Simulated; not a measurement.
{"formula": "PbZnO2", "space_group": "Pmn2_1", "property": "relaxed structure and formation energy", "method": {"name": "r²SCAN+rVV10", "program": "dft", "known_error": "On layered crystals in our tests, it missed measured formation enthalpies by 0.08 eV per atom and volumes by 1.9% on average. Its competing phases and elements may have used any of our builds. Put on one zero, their energies agreed within 0.13 meV per atom in nine of ten, but about one magnetic run in fifty ended in another state."}, "notes": ["A learned potential took the relaxation's first steps, and DFT finished it. No distortion of lower symmetry was looked for, except any that an order of spins or orbitals brings, so the crystal may be unstable against one.", "The values with spin–orbit coupling rest on a further run, with no atom moved. All the others leave it out. In our tests on four compounds of Pb, formation energies lay 0.12 eV per atom below measured enthalpies on average without the coupling, and 0.03 below with it.", "The hull is built from a list of measured and predicted phases of these elements, in the same method. Most of those were relaxed by a learned potential and then loosely by DFT, which in a few left the potential's cell as it was.", "Without spin–orbit coupling, which lowers free atoms of Tl, Pb, Bi and Po, the cohesive energy is too high.", "A label such as O1 counts that element's sites, in the structure's order.", "The formation energy is relative to fcc Pb, hcp Zn and O₂ molecules.", "Our list of phases has no other structure of this formula, so none was compared.", "The gap in r²SCAN+rVV10 is typically 20 to 30% too narrow, by our tests.", "With spin–orbit coupling a gap in r²SCAN+rVV10 is usually too narrow, so it needn't be nearer the real one than the gap without."], "structure": {"cell": {"a": 3.423, "b": 9.233, "c": 4.001}, "sites": [["Pb", "2a", 0, 0.1706, 0], ["Zn", "2a", 0, 0.5864, 0.0554], ["O", "2a", 0, 0.4037, 0.8125], ["O", "2a", 0, 0.7727, 0.8353]], "relaxed_in": "r²SCAN+rVV10", "before_relaxation": {"source": "a calculated one from the Alexandria database", "space_group": "Pmn2_1", "cell": {"a": 3.46, "b": 9.487, "c": 4.334}, "sites": [["Pb", "2a", 0, 0.1835, 0], ["Zn", "2a", 0, 0.584, 0.0418], ["O", "2a", 0, 0.4084, 0.7899], ["O", "2a", 0, 0.7628, 0.8114]]}}, "values": {"formation_energy_eV_per_atom": -1.407, "energy_above_hull_meV_per_atom": 61, "cohesive_energy_eV_per_atom": 4.03, "band_gap_eV": 2.71, "gap_is_direct": false, "least_direct_gap_eV": 2.77, "density_g_per_cm3": 8.0, "volume_Å3_per_atom": 15.81, "magnetic_order": "none", "formation_energy_with_spin_orbit_eV_per_atom": -1.35, "band_gap_with_spin_orbit_eV": 2.57, "least_direct_gap_with_spin_orbit_eV": 2.66, "dimensions_of_bonding": 2, "is_polar": true, "nearest_neighbours_Å": {"Zn–O": 1.93, "Pb–O": 2.24}, "neighbours": {"Pb": "3 O (2 at 2.24 and 1 at 2.28 Å) [PbO₃ trigonal pyramid]", "Zn": "4 O (1 at 1.93, 1 at 1.95 and 2 at 2.00 Å) [ZnO₄ tetrahedron, angles 101 to 123°]", "O1": "3 Zn (1 at 1.95 and 2 at 2.00 Å) and 1 Pb at 2.28 Å", "O2": "1 Zn at 1.93 Å and 2 Pb at 2.24 Å"}, "shortest_distances_of_other_pairs_Å": {"Zn–Zn": 3.08, "Pb–Zn": 3.34, "Pb–Pb": 3.42}, "lowest_mixture_of_other_formulas": [{"formula": "PbO", "space_group": "P4/nmm", "share_of_atoms": 0.5, "formation_energy_eV_per_atom": -1.271, "structure_is_from": "the Materials Project"}, {"formula": "ZnO", "space_group": "P6_3mc", "share_of_atoms": 0.5, "formation_energy_eV_per_atom": -1.665, "structure_is_from": "the Materials Project"}], "energy_above_that_mixture_meV_per_atom": 61}, "notes_on_the_results": {"notes": ["Through its 3 O, Pb shares corners with 2 Pb (Pb–O–Pb 100°) and 5 Zn. Through its 4 O, Zn shares corners with 5 Pb and 6 Zn (Zn–O–Zn 103 to 118°).", "The strongest bonds, judged by their lengths, form layers, and the shortest contact between those is Pb–O at 3.73 Å.", "No moments survive from a start with parallel spins.", "The band gap is indirect, from a point near k = (0, 0.46, 0.26) to a point near k = (0, 0.5, 0.36). At their nearest, the two edges' k-points lie 0.16 Å⁻¹ apart. The least direct gap lies at a point near k = (0, 0.5, 0.32). Here k is in the reciprocal axes of the conventional cell."]}, "run_times": {"relaxation_and_ground_state": ["The learned potential PET-MAD, first guess at the structure, which DFT may not use (8 atoms): 15 s on 4 vCPUs (AMD EPYC).", "r²SCAN+rVV10 single point, 2 runs (8 atoms): 8 s (48 k-points) and 13 s (72 k-points, spin-polarised) on 4 vCPUs (Intel Xeon).", "r²SCAN+rVV10 relaxation (8 atoms, 72 k-points, 8 steps): 48 s on 4 vCPUs (Intel Xeon).", "r²SCAN+rVV10 relaxation (8 atoms, 288 k-points, 2 steps): 7 s on 16 vCPUs (Intel Xeon).", "r²SCAN+rVV10 single point with band energies, 3 runs (8 atoms, 72 k-points): from 13 s (bands at 30 k-points) to 27 s (bands at 122 k-points) on 4 vCPUs (Intel Xeon), summing to 55 s.", "r²SCAN+rVV10+SOC single point with band energies, 2 runs (8 atoms, 48 k-points): 8 s (bands at 16 k-points) and 13 s (with a search for the band edges over many further k-points) on 16 vCPUs (Intel Xeon).", "Together these used 17 vCPU-minutes."]}}